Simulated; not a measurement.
{"what": "The least recoil energy that knocks HfBr off a surface, as in sputtering and in the ion step of plasma atomic layer etching", "surface": "hydroxylated monoclinic HfO₂(-111), with 2.3 terminal OH and 2.3 bridging OH per nm², then modified (OH replaced by Br: 1 in the cell, or 0.8 per nm²)", "kick": "It's given to the group HfBr, led by its Hf, with ligands that it shared with its neighbours, along the outward normal. All its atoms get the same velocity, whereas a real collision usually hits one. Of a recoil of the Hf alone, only 69% would be the motion of the group as a whole, so its threshold could be quite different.", "series": "Other records change the material, its ending, the modifier, its coverage, the kicked atoms or the angle.", "method": "Born–Oppenheimer molecular dynamics in plane-wave PAW DFT, with r²SCAN in VASP, a cutoff of 400 eV and no dipole correction. It has Γ alone, Gaussian smearing of 0.08 eV, whose free energy it follows, and the PAW files Br, H, Hf_pv and O.", "search": "The kicked atoms are given one common velocity, and the rest start still, at 0 K. Velocity Verlet moves them on VASP's forces, with no thermostat and a time step that keeps each move under about 0.1 Å. As bonds stretch, the electrons are solved again from spin-polarised starts, and a lower state is taken. A trial near the threshold then goes back to about where that state became the lower. The energy that it still gains is added to the outward motion of the kicked atoms and their ligands. A trial ends once the leading atom has turned back, or has come clear, with whatever it carries, by 2.5 Å more than the covalent radii's sum and at least 4 Å, or by 0.8 Å less once it's over the whole slab and pulled by under 0.2 eV/Å. One that does neither in 1.6 ps or 700 steps, or that nears the slab's next image, counts as not leaving. One that is clear counts as leaving if it has energy to spare. That is its kinetic energy along the normal, less the binding that remains and the numerical drift of the total energy, of which a hot molecule, or one with atoms that weren't kicked, is charged only its rise's share. The binding comes from the slab and the fragment calculated apart, each neutral and as it stands. Kicks are tried until one that takes it off and one that doesn't lie within 6%. That assumes that a stronger kick never does less, which can fail where the atom runs into others or can take them with it.", "limits": "This is one site and one direction, and counts only the first flight. What leaves is taken to be neutral, and the electrons stay in their lowest state that was found. Their total spin is free to change, which a real flight may be too quick for, and would then cost more. There are no vibrations, which would spread the threshold, and no spin–orbit coupling, which would lower it for a heavy open-shell atom. It isn't the ion energy at which sputtering begins, since an ion passes on only part of its energy, and that has to be turned outwards.", "check_against_measurements": "Three thresholds in r²SCAN were checked against electron-beam damage. A threshold's largest part is the energy to free an atom, which was checked by 24 elements' cohesive energies, without zero-point or spin–orbit terms. In r²SCAN those are a mean of 0.36 eV (6%) off, and the differences between elements 0.51 eV (25%), of which 94% have the right sign. The three thresholds meet the marks that were set beforehand, and those differences miss theirs, of 20%. Neither check has a surface of this sort, so it's unchecked.", "slab": "Hf₃₆BrH₁₁O₇₇, over 131 Å². The slab was cut from the bulk crystal, with 3 trilayers, of which the lowest is held. Water was split on it, at places that were sought with the learned potential PET-MAD and ranked in r²SCAN+rVV10. Its back has the same ending, which is held too. Of the surface before its modification: A terminal OH can lean over to bridge two Hf at almost no change of energy, so an adsorbate can move it. On the like face of ZrO₂ every OH is bridging. The modified layer is the lowest, in r²SCAN+rVV10 in our DFT code, of those that learned potentials proposed after 4,953 trial structures. A plasma leaves a layer that is less ordered, and often thicker. Its lattice is r²SCAN+rVV10's, from our DFT code. Its free atoms were relaxed in r²SCAN in VASP, to a largest force of 0.03 eV/Å.", "threshold_in_r²SCAN": {"no_threshold": "The search was stopped unfinished, for want of computing time. A kick of 20.08 eV took the Hf off, as HfBrO(OH). One of 14.56 eV didn't."}, "the_kicked_atoms": {"about": "In r²SCAN, before the kick. Bonds are judged by distance, up to 1.25 times the covalent radii's sum, but none is counted between a compound's cations, and only one for an H on a non-metal. Bader's charges scatter by about 0.1 e between like atoms.", "kicked_mass_Da": 258.4, "depth_of_the_Hf_under_the_highest_atom_Å": 2.12, "bonds_to_the_rest_Å": {"Hf–O": [1.99, 2.12, 2.16, 2.17, 2.17, 2.18], "Br–Hf": [2.77, 3.64]}, "bonds_within_the_group_Å": {"Hf–Br": [3.39]}, "in_the_way": "Going straight, a kicked Hf would pass 1.92 Å from O 115. They're 2.17 Å apart at rest, and their covalent radii sum to 2.41. That atom is carried off too.", "Bader_charges_e": {"the_kicked_Hf": 2.64, "the_whole_group": 1.92, "mean_of_the_atoms_that_hold_it": {"Hf": 2.61, "O": -1.31}}, "the_slab's_gap_on_these_k_points_eV": 4.52}, "frozen_removal_energy": {"about": "The energy to take the kicked atoms far away with every atom frozen, theirs and the slab's, as single points on the r²SCAN structure. The slab and the free atoms are each neutral, and each the lowest that a few starting spins led to. The other methods start from r²SCAN's electronic states, and only rVV10 has long-range dispersion. Nothing relaxes, so it's more than a desorption energy.", "eV": {"r²SCAN": 23.85, "r²SCAN+rVV10": 24.34, "PBEsol": 23.66, "RPBE": 20.93, "HSE06": 24.02}, "the_methods": "agree that it costs energy", "spread_eV": 3.4, "spread_%_of_r²SCAN's": 14.3, "moments_in_r²SCAN_μB": {"free HfBr": 1, "the slab that is left": 3.0}}, "trials_in_r²SCAN": [{"kick_eV": 14.56, "outcome": "the Hf turned back", "after_fs": 267, "steps_calculated": 182, "highest_rise_of_the_group's_centre_Å": 3.07, "drift_of_the_total_energy_%_of_the_kick": 3.1}, {"kick_eV": 20.08, "outcome": "HfBrO(OH) leaves", "after_fs": 339, "steps_calculated": 269, "highest_rise_of_the_group's_centre_Å": 4.77, "binding_that_remains_eV": -0.02, "spare_eV": 0.47, "drift_of_the_total_energy_%_of_the_kick": 4.0}, {"kick_eV": 24.87, "outcome": "HfBrO(OH) leaves", "after_fs": 303, "steps_calculated": 221, "highest_rise_of_the_group's_centre_Å": 6.13, "kinetic_energy_along_the_normal_eV": 2.73, "binding_that_remains_eV": 0.04, "spare_eV": 2.46, "drift_of_the_total_energy_%_of_the_kick": 3.1}, {"kick_eV": 27.68, "outcome": "HfBrO(OH) leaves", "after_fs": 232, "steps_calculated": 170, "highest_rise_of_the_group's_centre_Å": 5.64, "kinetic_energy_along_the_normal_eV": 3.08, "binding_that_remains_eV": 0.23, "spare_eV": 2.64, "drift_of_the_total_energy_%_of_the_kick": 2.1}, {"kick_eV": 29.2, "outcome": "HfO₂(OH) leaves", "kicked_atoms_that_tore_off_the_Hf": ["Br"], "others_that_flew_clear_and_were_taken_out": ["Br, with 1.11 eV along the normal"], "after_fs": 312, "steps_calculated": 226, "highest_rise_of_the_group's_centre_Å": 6.36, "kinetic_energy_along_the_normal_eV": 1.44, "binding_that_remains_eV": 1.18, "spare_eV": 0.05, "gained_by_changes_of_spin_state_eV": 0.01, "drift_of_the_total_energy_%_of_the_kick": 2.2}, {"kick_eV": 30.81, "outcome": "HfO₂(OH)Br leaves, and is so stretched that it may come apart", "after_fs": 265, "steps_calculated": 196, "highest_rise_of_the_group's_centre_Å": 6.84, "kinetic_energy_along_the_normal_eV": 4.69, "binding_that_remains_eV": 2.55, "spare_eV": 1.91, "gained_by_changes_of_spin_state_eV": 0.01, "drift_of_the_total_energy_%_of_the_kick": 2.0}, {"kick_eV": 33.68, "outcome": "HfBrO₂(OH) leaves", "after_fs": 233, "steps_calculated": 170, "highest_rise_of_the_group's_centre_Å": 6.95, "kinetic_energy_along_the_normal_eV": 7.77, "binding_that_remains_eV": 2.52, "spare_eV": 5.0, "gained_by_changes_of_spin_state_eV": 0.02, "drift_of_the_total_energy_%_of_the_kick": 1.6}], "the_slowest_flight_that_left": {"about": "In r²SCAN, after the kick of 20.08 eV. The rise, the kinetic energy and the pull are along the normal, for the centre of mass of the kicked atoms with any ligands that hung on them, less any that have broken away. Their moment is that within the PAW spheres, which hold only part of it.", "columns": ["fs", "rise_Å", "kinetic_energy_eV", "the_cell's_potential_energy_eV", "pull_back_eV_per_Å", "moment_μB"], "rows": [[13.3, 0.5, 17.94, 1.93, 6.84, 0.0], [28.3, 1.02, 14.15, 4.66, 7.21, 0.0], [44.8, 1.53, 10.92, 6.75, 5.52, 0.0], [62.8, 2.01, 8.65, 8.33, 3.73, 0.0], [83.8, 2.52, 6.87, 10.17, 5.14, 0.0], [109.3, 3.01, 3.46, 10.86, 6.03, 0.0], [145.3, 3.51, 1.85, 11.47, 4.23, 0.0], [192.94, 4.01, 1.13, 13.38, 2.33, 0.0], [264.15, 4.5, 0.3, 13.34, 0.48, 0.0]], "hardest_pull_eV_per_Å": 7.69, "at_a_rise_of_Å": 2.83, "as_HfBrO(OH)_comes_clear": {"angle_from_the_normal_deg": 49, "kinetic_energy_of_its_sideways_motion_eV": 0.78, "kinetic_energy_of_its_rotation_and_vibration_eV": 2.88, "kinetic_energy_of_the_slab_eV": 2.92, "largest_move_of_an_atom_of_the_slab_Å": 0.63}}, "tests_of_the_method": {"The frozen removal energy in r²SCAN on a shifted 2×2 mesh": {"eV": 23.86, "difference_eV": 0.02, "difference_%": 0.1}}, "structure": {"about": "In Å, with atoms counted from 0.", "cell": [[11.87, 0.0, 0.0], [-4.945, 11.033, 0.0], [0.0, 0.0, 25.2]], "symbols": ["H", "H", "H", "O", "O", "O", "H", "H", "H", "O", "O", "O", "O", "O", "O", "O", "O", "O", "Hf", "Hf", "Hf", "O", "O", "O", "Hf", "Hf", "Hf", "Hf", "Hf", "Hf", "O", "O", "O", "Hf", "Hf", "Hf", "O", "O", "O", "O", "O", "O", "O", "O", "O", "O", "O", "O", "O", "O", "O", "O", "O", "O", "Hf", "Hf", "Hf", "Hf", "Hf", "Hf", "O", "O", "O", "Hf", "Hf", "Hf", "O", "O", "O", "Hf", "Hf", "Hf", "O", "O", "O", "O", "O", "O", "O", "O", "O", "O", "O", "O", "O", "O", "O", "O", "O", "O", "Hf", "Hf", "Hf", "O", "O", "O", "Hf", "Hf", "Hf", "Hf", "Hf", "Hf", "O", "O", "O", "Hf", "Hf", "Hf", "O", "O", "O", "O", "O", "O", "O", "O", "O", "H", "O", "O", "H", "H", "Br", "H", "H"], "positions": [[0.148, 4.439, 2.0], [6.411, 8.122, 2.001], [5.751, 0.775, 2.004], [0.933, 4.409, 2.553], [7.196, 8.091, 2.554], [6.536, 0.742, 2.556], [1.708, 5.995, 2.787], [-3.897, 9.674, 2.787], [7.313, 2.317, 2.789], [2.221, 6.74, 3.193], [-3.384, 10.418, 3.194], [7.827, 3.063, 3.194], [-0.62, 7.793, 3.717], [10.59, 0.437, 3.717], [4.985, 4.115, 3.717], [4.84, 7.878, 3.891], [4.18, 0.523, 3.891], [-1.425, 4.201, 3.891], [9.5, 2.307, 4.263], [-1.71, 9.662, 4.263], [3.895, 5.984, 4.263], [2.403, 9.348, 4.307], [8.008, 5.67, 4.308], [1.743, 1.992, 4.309], [-1.849, 6.241, 4.467], [4.416, 9.918, 4.467], [3.756, 2.563, 4.468], [0.655, 3.841, 4.484], [6.92, 7.519, 4.484], [6.26, 0.164, 4.485], [-2.957, 8.05, 4.527], [8.253, 0.694, 4.528], [2.648, 4.372, 4.528], [1.168, 7.764, 4.787], [0.508, 0.409, 4.787], [6.774, 4.087, 4.787], [0.213, 5.793, 5.187], [6.478, 9.47, 5.187], [5.817, 2.116, 5.188], [-0.556, 2.245, 5.378], [5.71, 5.923, 5.378], [0.104, 9.6, 5.378], [2.897, 6.879, 5.728], [-2.708, 10.556, 5.728], [8.502, 3.201, 5.728], [-1.884, 6.48, 6.428], [4.375, 10.155, 6.42], [3.716, 2.798, 6.432], [6.623, 0.178, 6.793], [7.286, 7.523, 6.793], [1.027, 3.849, 6.81], [0.854, 7.656, 6.938], [6.465, 3.983, 6.944], [0.204, 0.308, 6.948], [-0.104, 5.658, 7.282], [5.5, 1.987, 7.275], [6.158, 9.332, 7.266], [5.977, 5.982, 7.58], [-0.28, 2.309, 7.594], [0.378, 9.659, 7.549], [4.214, 0.412, 7.507], [4.876, 7.76, 7.489], [-1.388, 4.091, 7.488], [-2.692, 10.875, 7.747], [2.916, 7.188, 7.731], [8.525, 3.523, 7.734], [9.638, 1.679, 7.738], [-1.572, 9.037, 7.743], [4.024, 5.35, 7.728], [-2.845, 7.471, 7.976], [8.363, 0.12, 7.976], [2.757, 3.789, 8.004], [8.015, 5.5, 8.317], [2.402, 9.167, 8.3], [1.756, 1.809, 8.34], [1.634, 5.651, 8.549], [7.247, 1.98, 8.539], [-3.971, 9.319, 8.52], [-1.096, 6.557, 8.854], [5.143, 10.202, 8.82], [4.522, 2.872, 8.852], [6.007, 6.384, 9.604], [0.429, 10.097, 9.579], [-0.239, 2.763, 9.606], [-2.323, 10.917, 9.88], [8.917, 3.604, 9.82], [3.293, 7.266, 9.817], [-3.197, 7.385, 10.064], [3.064, 11.037, 10.057], [2.401, 3.68, 10.087], [2.173, 9.081, 10.424], [7.746, 5.423, 10.44], [1.482, 1.735, 10.47], [0.132, 5.131, 11.189], [6.378, 8.765, 11.14], [5.805, 1.423, 11.208], [-3.579, 9.36, 10.695], [7.721, 2.036, 10.717], [2.065, 5.698, 10.735], [-1.069, 6.908, 10.787], [5.197, 10.54, 10.745], [4.563, 3.188, 10.782], [0.908, 7.503, 10.71], [6.544, 3.806, 10.735], [0.231, 0.117, 10.575], [-1.343, 3.493, 11.182], [-0.599, 10.839, 11.11], [4.896, 7.134, 11.181], [-1.522, 8.884, 11.271], [4.131, 5.125, 11.174], [9.738, 1.447, 11.168], [-2.336, 5.43, 11.506], [3.927, 9.069, 11.51], [3.326, 1.673, 11.462], [6.637, 6.223, 12.139], [1.059, 9.877, 12.124], [0.357, 2.531, 12.126], [0.315, 1.898, 12.858], [2.974, 6.731, 12.411], [8.632, 3.069, 12.419], [7.13, 6.791, 12.746], [8.185, 3.812, 12.847], [-3.208, 10.403, 13.229], [2.522, 7.47, 12.842], [1.559, 10.437, 12.731]], "held_atoms": [0, 1, 2, 3, 4, 5, 6, 7, 8, 9, 10, 11, 12, 13, 14, 15, 16, 17, 18, 19, 20, 21, 22, 23, 24, 25, 26, 27, 28, 29, 30, 31, 32, 33, 34, 35, 36, 37, 38, 39, 40, 41, 42, 43, 44], "kicked_atoms": [106, 122], "direction_of_the_kick": [0, 0, 1], "moves_of_over_0.2_Å_by_the_end_of_the_trial_at_20.08_eV": {"Hf 57": [0.14, -0.05, 0.15], "O 62": [0.05, -0.03, 0.22], "O 72": [0.14, -0.05, 0.17], "O 73": [0.21, -0.09, -0.01], "O 79": [0.25, 0.03, 0.07], "O 82": [0.02, -0.59, 0.04], "O 83": [-0.14, -0.27, 0.09], "O 84": [-0.28, 0.0, 0.07], "O 87": [0.41, 0.23, 0.38], "Hf 91": [0.0, -0.18, 0.19], "O 93": [0.05, -0.14, -0.14], "O 94": [-0.11, -0.16, 0.13], "O 95": [-0.01, 0.18, 0.13], "Hf 96": [-0.33, -0.09, -0.3], "Hf 98": [0.14, -0.1, 0.11], "Hf 99": [0.2, -0.16, 0.05], "O 102": [0.03, -0.08, 0.53], "O 103": [0.02, -0.01, -0.42], "O 104": [-0.05, -0.09, 0.55], "Hf 105": [-0.09, -0.17, 0.15], "Hf 106": [-2.7, 0.85, 5.25], "Hf 107": [0.05, -0.15, 0.18], "O 108": [-2.43, 1.89, 6.55], "O 109": [0.17, -0.12, 0.06], "O 110": [-0.09, -0.19, 0.37], "O 111": [0.13, -0.02, 0.19], "O 113": [-0.33, 0.47, 0.25], "O 114": [0.01, -0.23, 0.19], "O 115": [-5.72, 3.27, 4.05], "H 117": [0.26, 0.17, 0.11], "O 118": [0.16, -0.13, 0.14], "O 119": [-0.25, 0.12, -0.03], "H 120": [0.06, -0.32, 0.23], "H 121": [-0.28, -0.2, 0.25], "Br 122": [2.31, 1.12, 3.68], "H 123": [0.14, -0.17, 0.18], "H 124": [-7.08, 2.35, 3.75]}}, "run_times": ["r²SCAN relaxation in VASP (125 atoms): 565 s on 32 vCPUs (AMD EPYC).", "single point in VASP (r²SCAN), 10 runs (119 to 125 atoms): 130 to 1,618 s each on 32 vCPUs (AMD EPYC, Intel Xeon).", "single points of a free atom or molecule in VASP, in several spin states (r²SCAN), 7 runs (2 to 6 atoms): 140 to 694 s each on 16 vCPUs (AMD EPYC, Intel Xeon).", "a leg of a r²SCAN trajectory in VASP, 34 runs (125 atoms): 1,964 to 5,947 s each on 32 vCPUs (AMD EPYC, Intel Xeon).", "single points in VASP (r²SCAN, r²SCAN+rVV10, PBEsol, RPBE), 2 runs (123 to 125 atoms): 249 to 730 s each on 32 vCPUs (AMD EPYC).", "single points of a free atom or molecule in VASP, in several spin states (r²SCAN, r²SCAN+rVV10, PBEsol, RPBE) (2 atoms): 248 s on 16 vCPUs (AMD EPYC).", "r²SCAN single point in VASP, with Bader's charges by critic2 (125 atoms): 238 s on 32 vCPUs (AMD EPYC).", "single points in VASP (r²SCAN, HSE06), 2 runs (123 to 125 atoms): 996 to 2,749 s each on 32 vCPUs (AMD EPYC, Intel Xeon).", "single points of a free atom or molecule in VASP, in several spin states (r²SCAN, HSE06) (2 atoms): 243 s on 16 vCPUs (AMD EPYC)."]}